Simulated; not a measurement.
{"formula": "V3Fe2Al2", "space_group": "R-3m", "property": "Bader charges", "method": {"name": "r²SCAN, with Bader's analysis of the density", "program": "our DFT code", "known_error": "In our tests on over 100 crystals, our DFT code's and VASP's mean charges of an element differed by 0.01 e in the median, and by about 0.3 e at most, in perchlorates, where our DFT code's match a calculation with all the electrons."}, "notes": ["Sites are numbered by element in the order of the structure's list, and are given only where an element's atoms differ by 0.05 e or more.", "A Bader charge is not an oxidation state: in a salt it's usually smaller, and in an alloy it also counts how the atoms share the space.", "Our own script averages the atoms' charges, and gives any maximum of the density on a bond between two like atoms of a non-metal or metalloid to those atoms.", "Electrons between the atoms, as in an electride, count as an atom's unless the density has a maximum there.", "The remaining notes are on the crystal's structure and ground state.", "r²SCAN puts the magnetic metals Cr, Fe and Co too low in energy beside many of their compounds, so one that has been made can seem unstable, most of all where that element is among its competing phases.", "r²SCAN can give a metal moments that are too large, or that the real one lacks, and can choose the wrong order."], "values": {"mean_charges_e": {"V": 0.41, "Fe": -1.64, "Al": 1.03}, "charges_of_unlike_sites_e": {"V1": 0.76, "V2": 0.23}, "mean_basin_volumes_Å3": {"V": 12.0, "Fe": 17.7, "Al": 9.2}}, "structure": {"cell": {"a": 4.182, "c": 17.776}, "sites": [["V", "3a", 0, 0, 0], ["V", "6c", 0, 0, 0.1504], ["Fe", "6c", 0, 0, 0.284], ["Al", "6c", 0, 0, 0.4236]], "relaxed_in": "r²SCAN", "starting_structure": "a calculated one from the Alexandria database"}, "ground_state": {"method": "r²SCAN", "program": "our DFT code", "energy_above_hull_meV_per_atom": 32, "magnetic_order": "antiferromagnetic"}, "run_times": {"this_property": ["Our DFT code, r²SCAN single point with Bader charges (14 atoms, 675 k-points, spin-polarised): 34 s on 16 vCPUs (AMD EPYC)."]}}